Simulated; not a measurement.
{"formula": "AsPO5", "space_group": "P2_12_12_1", "property": "Seebeck coefficient against doping and temperature", "of": {"carriers": "holes"}, "method": {"name": "Boltzmann equation at a constant relaxation time, on HSE06's bands with spin–orbit coupling, as our own script fitted them to its levels and r²SCAN's", "program": "The DFT code and BoltzTraP2 26.3.1", "known_error": "In our only tests with gaps over 1 eV in r²SCAN, on three oxides and TiCoSb, whose gaps reach 2.2 eV, it fell short of all 14 measured coefficients, typically by a third. Our checks add no k-points between the lines that a note describes, so a value can occasionally be off by several times what they show, above all where many bands cross near an edge, as in a supercell."}, "notes": ["Each mass is that of one parabolic band with as many holes and the same conductivity or Seebeck coefficient.", "While one sign of carrier conducts, the coefficient depends on how the relaxation time changes with energy, and not on its length. The second set of values has scattering in proportion to the density of states, which in doped crystals missed measurements by more, nearly always falling short, and sometimes had the wrong sign.", "Doping only moves the Fermi level in the static crystal's bands, which is crude at 10²¹ per cm³. Phonon drag and polarons are left out, and whether the crystal can be so doped or so heated isn't calculated.", "The remaining notes are on the crystal's structure and ground state.", "The gap in r²SCAN is typically 20 to 30% too narrow, by our tests."], "caution": "Some of these results are doubtful; see the notes after them.", "values": {"net_doping_per_cm3": [1e+18, 1e+19, 1e+20, 1e+21], "seebeck_coefficient_microvolt_per_K": {"300 K": [768, 570, 371, 171], "600 K": [808, 609, 410, 209], "900 K": [827, 628, 430, 228]}, "seebeck_coefficient_with_scattering_by_density_of_states_microvolt_per_K": {"300 K": [788, 590, 393, 201], "600 K": [842, 644, 445, 244], "900 K": [859, 661, 462, 260]}, "seebeck_coefficient_by_axis_microvolt_per_K": {"a": {"300 K": [776, 578, 379, 178], "600 K": [812, 613, 414, 212], "900 K": [828, 630, 431, 229]}, "b": {"300 K": [712, 513, 314, 109], "600 K": [760, 562, 363, 165], "900 K": [796, 598, 400, 203]}, "c": {"300 K": [723, 525, 326, 126], "600 K": [784, 586, 388, 192], "900 K": [831, 633, 434, 240]}}, "conductivity_over_relaxation_time_1e18_per_ohm_m_s": {"300 K": [0.0043, 0.043, 0.43, 4.1], "600 K": [0.0039, 0.039, 0.39, 3.8], "900 K": [0.0037, 0.037, 0.37, 3.6]}, "conductivity_over_relaxation_time_by_axis_1e18_per_ohm_m_s": {"a": {"300 K": [0.011, 0.11, 1.1, 11], "600 K": [0.011, 0.11, 1.1, 10], "900 K": [0.01, 0.1, 1.0, 10]}, "b": {"300 K": [0.0013, 0.013, 0.13, 0.98], "600 K": [0.00077, 0.0077, 0.076, 0.65], "900 K": [0.0006, 0.006, 0.06, 0.54]}, "c": {"300 K": [0.00047, 0.0047, 0.046, 0.37], "600 K": [0.00032, 0.0032, 0.031, 0.29], "900 K": [0.00029, 0.0029, 0.028, 0.27]}}, "fermi_level_below_the_valence_band_top_eV": {"300 K": [-0.18, -0.12, -0.06, 0.01], "600 K": [-0.39, -0.27, -0.15, -0.02], "900 K": [-0.62, -0.44, -0.26, -0.06]}, "conductivity_mass_in_electron_masses": {"300 K": [6.6, 6.6, 6.6, 6.8], "600 K": [7.2, 7.2, 7.2, 7.4], "900 K": [7.7, 7.7, 7.7, 7.8]}, "seebeck_mass_in_electron_masses": {"300 K": [8.4, 8.4, 8.3, 7.4], "600 K": [5.7, 5.7, 5.6, 5.2], "900 K": [4.4, 4.4, 4.4, 4.1]}, "highest_power_factor_over_relaxation_time_1e10_W_per_m_K2_s": {"300 K": 12, "600 K": 17, "900 K": 19}, "doping_at_that_power_factor_per_cm3": {"300 K": 9e+20, "600 K": 1e+21, "900 K": 1e+21}, "seebeck_coefficient_at_that_power_factor_microvolt_per_K": {"300 K": 181, "600 K": 209, "900 K": 228}, "gap_of_these_bands_eV": 4.54}, "structure": {"cell": {"a": 4.549, "b": 8.181, "c": 8.471}, "sites": [["As", "4a", 0.1229, 0.1501, 0.4017], ["P", "4a", 0.1121, 0.534, 0.7828], ["O", "4a", 0.0436, 0.5037, 0.9597], ["O", "4a", 0.0886, 0.82, 0.0394], ["O", "4a", 0.1571, 0.5964, 0.2465], ["O", "4a", 0.1636, 0.0206, 0.8216], ["O", "4a", 0.2136, 0.7117, 0.7521]], "relaxed_in": "r²SCAN", "starting_structure": "a measured one from the Crystallography Open Database"}, "ground_state": {"method": "r²SCAN", "program": "dft", "energy_above_hull_meV_per_atom": 0, "magnetic_order": "none"}, "notes_on_the_results": {"notes": ["The holes are so heavy that they may hop rather than move in bands, which the calculation assumes.", "The bands are r²SCAN's, corrected by a fit to HSE06's own levels at 38 k-points. Near the edges the fit misses a point that is left out of it by about 2 meV, on average.", "The bands have a gap of 4.54 eV, against a gap of 3.26 eV in r²SCAN with spin–orbit coupling.", "Within 0.3 eV of their top, the valence bands have maxima at the zone-boundary point k = (0, 0.5, 0) (one valley, shared by 2 bands). Here k is in the reciprocal axes of the conventional cell. Valleys with a barrier of under 15 meV between them count as one. Where two bands cross, the interpolation can make the crossing look like a valley.", "The sums count the calculated bands' states within 1.2 eV of the band edges, with BoltzTraP2's limit on the Fermi function's argument (fd._FD_XMAX) set to 60. For the second set, our script finds the mean squared velocity at each energy in bins of 0.005 meV, on up to eight randomly shifted k-meshes.", "BoltzTraP2 interpolated the bands from 249 k-points that symmetry leaves distinct, and misses further points near the edges by about 1 meV. The crystal's lattice planes lie up to 8.5 Å apart, so each k-point near a band edge was put on a line of 16 across the zone, at right angles to those planes. As a check, the sums were repeated with lines of half as many, and with a Fourier series that is smoother from one line to the next, each time with other random shifts. That changes the given tables of Seebeck coefficients and conductivities by 4% or less, with a coefficient's size taken as at least 86 μV/K and at most 500.", "The values without an axis are for grains of all orientations side by side. It can conduct under 5% as well along c as it does at best, so the coefficient there is of little use.", "The highest power factor is sought among the dopings of 10¹⁷ to 10²¹ per cm³ that give the coefficient the carriers' own sign, and leave the Fermi level within 0.5 eV of the gap. At 600 and 900 K it is still rising at one of those limits.", "The remaining notes are on the crystal's structure and ground state.", "An estimate puts this formula's other structure higher. It rests on a stored DFT result in the DFT code's r²SCAN+rVV10, shifted by a fit to the scale of the DFT code's r²SCAN. Only the shift depends on a structure that a learned potential relaxed."]}, "run_times": {"this_property": ["r²SCAN+SOC single point with band energies, 4 runs (28 atoms, 45 k-points): from 24 s (bands at 8 k-points) to 63 s (bands at 63 k-points) on 16 vCPUs (AMD EPYC), summing to 2.6 min.", "Gaussian-process model of a hybrid's correction to the bands, 3 runs: 1 to 2 s each on 4 vCPUs (AMD EPYC), summing to 5 s.", "HSE06+SOC single point with band energies, 3 runs (28 atoms, 12 k-points, light settings): from 2.9 min to 3.2 min (both of those: bands at 9 k-points) on 32 vCPUs (AMD EPYC), summing to 9.1 min.", "r²SCAN+SOC single point with band energies, 3 runs (28 atoms, 45 k-points, bands at 59 k-points): 62 s to 2.1 min each on 16 vCPUs (Intel Xeon), summing to 4.6 min.", "BoltzTraP2, band interpolation and Boltzmann transport, 3 runs (28 atoms, 28 bands): from 29 s (159 irreducible k-points) to 35 s (249 irreducible k-points) on 4 vCPUs (Intel Xeon), summing to 93 s.", "BoltzTraP2, band interpolation and search for valleys (28 atoms, 28 bands, 78 irreducible k-points): 3 s on 4 vCPUs (Intel Xeon).", "Together these used 6.9 vCPU-hours."]}}